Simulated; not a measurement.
{"formula": "CdS", "space_group": "P6_3mc", "property": "relaxed structure and ground state", "method": {"name": "rVV10", "program": "VASP 6.6.1", "in_general": "The crystal is relaxed with density functional theory in VASP, a plane-wave PAW code, using rVV10, a nonlocal van der Waals functional, with spin. DFT starts from a learned potential's guess (PET-MAD or PET-OMat) where that lies near the starting structure, and from the starting structure too where the guess goes far. A few collinear magnetic orders are tried wherever a moment survives, and the relaxation keeps the starting symmetry unless such an order lowers it. All this is at 0 K, for perfectly ordered crystals, without zero-point energy, spin–orbit coupling or a Hubbard U. VASP gives the energies, forces and stresses, and our own optimiser moves the atoms and the cell, with the stress corrected for the finite cutoff."}, "structure": {"cell": {"a": 4.2, "c": 6.846}, "sites": [["Cd", "2b", "1/3", "2/3", 0], ["S", "2b", "1/3", "2/3", 0.376]], "relaxed_in": "rVV10", "starting_structure": "a measured one from the Crystallography Open Database", "before_relaxation": {"space_group": "P6_3mc", "cell": {"a": 4.15, "c": 6.737}, "sites": [["Cd", "2b", "1/3", "2/3", 0], ["S", "2b", "1/3", "2/3", 0.375]]}}, "values": {"volume_Å3_per_atom": 26.15, "density_g_per_cm3": 4.59, "formation_energy_eV_per_atom": -0.663, "band_gap_eV": 0.84, "least_direct_gap_eV": 0.84, "magnetic_order": "none"}, "measured": ["Measured at an unlisted temperature: a = 4.150 Å and c = 6.737 Å (Ulrich and Zachariasen, Zeitschrift für Kristallographie, 1925; COD 1011054). Cells that old were often given in kX units, and so may be 0.2% too short. The relaxed volume is 4.1% larger. In the measured cell, the relaxed fractional coordinates put every atom within 0.01 Å of its measured place."], "notes_on_the_results": {"notes": ["Relaxed CdS: space group P6_3mc, 4 atoms in the primitive cell, 26.15 Å³ per atom, 4.59 g/cm³", "Neighbours: Cd has 4 S at 2.57 Å [CdS₄ tetrahedron]. S has 4 Cd at 2.57 Å.", "Formation energy: −0.663 eV per atom, from hcp Cd (space group P6_3/mmc) and orthorhombic S₈ (space group Fddd).", "Magnetism: no moments survive from a start with parallel spins.", "Band gap (rVV10): 0.84 eV, direct, at Γ."]}, "run_times": {"this_calculation": ["VASP, rVV10 single point, 3 runs (4 atoms): from 20 s (75 k-points, spin-polarised, light settings) to 42 s (288 k-points) on 16 vCPUs (AMD EPYC), summing to 87 s.", "The learned potential PET-OMat, finite-difference Hessian to precondition DFT's relaxation (4 atoms): 8 s on 4 vCPUs (Intel Xeon).", "VASP, rVV10 relaxation (4 atoms, 144 k-points, 3 steps): 46 s on 16 vCPUs (AMD EPYC).", "VASP, rVV10 single point with band energies (4 atoms, 245 k-points, bands at 128 k-points): 39 s on 16 vCPUs (AMD EPYC).", "Together these used 46 vCPU-minutes."]}}